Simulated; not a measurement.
{"what": "The least recoil energy that knocks F off a surface, as in sputtering and in the ion step of plasma atomic layer etching", "surface": "Si(100)-(2×1), with one OH and one H on each dimer, and every OH on the same side of the row, then modified (OH replaced by F: 1 in the cell, or 0.8 per nm²)", "kick": "It's given to the F atom, along the outward normal.", "series": "Other records change the material, its ending, the modifier, its coverage, the kicked atoms or the angle.", "method": "Born–Oppenheimer molecular dynamics in plane-wave PAW DFT, with r²SCAN in VASP, a cutoff of 400 eV and no dipole correction. It has a shifted 2×2 mesh, Gaussian smearing of 0.08 eV, whose free energy it follows, and the PAW files F, H, O and Si.", "search": "The kicked atoms are given one common velocity, and the rest start still, at 0 K. Velocity Verlet moves them on VASP's forces, with no thermostat and a time step that keeps each move under about 0.1 Å. As bonds stretch, the electrons are solved again from spin-polarised starts, and a lower state is taken. A trial near the threshold then goes back to about where that state became the lower. The energy that it still gains is added to the outward motion of the kicked atoms and their ligands. A trial ends once the leading atom has turned back, or has come clear, with whatever it carries, by 2.5 Å more than the covalent radii's sum and at least 4 Å, or by 0.8 Å less once it's over the whole slab and pulled by under 0.2 eV/Å. One that does neither in 1.6 ps or 700 steps, or that nears the slab's next image, counts as not leaving. One that is clear counts as leaving if it has energy to spare. That is its kinetic energy along the normal, less the binding that remains and the numerical drift of the total energy, of which a hot molecule, or one with atoms that weren't kicked, is charged only its rise's share. The binding comes from the slab and the fragment calculated apart, each neutral and as it stands. Kicks are tried until one that takes it off and one that doesn't lie within 6%. That assumes that a stronger kick never does less, which can fail where the atom runs into others or can take them with it. Where that seemed likely, a weaker kick was tried too.", "limits": "This is one site and one direction, and counts only the first flight. What leaves is taken to be neutral, and the electrons stay in their lowest state that was found. Their total spin is free to change, which a real flight may be too quick for, and would then cost more. There are no vibrations, which would spread the threshold, and no spin–orbit coupling, which would lower it for a heavy open-shell atom. It isn't the ion energy at which sputtering begins, since an ion passes on only part of its energy, and that has to be turned outwards.", "check_against_measurements": "Three thresholds in r²SCAN were checked against electron-beam damage. A threshold's largest part is the energy to free an atom, which was checked by 24 elements' cohesive energies, without zero-point or spin–orbit terms. In r²SCAN those are a mean of 0.36 eV (6%) off, and the differences between elements 0.51 eV (25%), of which 94% have the right sign. The three thresholds meet the marks that were set beforehand, but those differences miss theirs, of 20%, so a comparison between elemental solids is rough. Its bonds to other elements weren't checked.", "slab": "FH₂₃O₃Si₅₆, over 118 Å². The slab was cut from the bulk crystal, with 7 atomic layers and an H-capped back. The lowest 2 layers and their H are held. The best arrangements from annealing with the learned potential PET-MAD-S were at most 0.01 eV lower in DFT. The modified layer is the lowest, in r²SCAN+rVV10 in our DFT code, of those that learned potentials proposed after 3,500 trial structures. A plasma leaves a layer that is less ordered, and often thicker. Its lattice is r²SCAN+rVV10's, from our DFT code. Its free atoms were relaxed in r²SCAN in VASP, to a largest force of 0.03 eV/Å.", "threshold_in_r²SCAN": {"eV": 6.62, "between_eV": [6.386, 6.737], "found": "where the spare energy vanishes, by interpolation", "the_F_leaves_just_above_it_as": "F", "ratio_to_the_frozen_removal_energy": 1.13}, "the_kicked_atoms": {"about": "In r²SCAN, before the kick. Bonds are judged by distance, up to 1.25 times the covalent radii's sum, but none is counted between a compound's cations, and only one for an H on a non-metal. Bader's charges scatter by about 0.1 e between like atoms, and divide a bond between the host's own atoms unreliably.", "kicked_mass_Da": 19.0, "depth_of_the_F_under_the_highest_atom_Å": 0.59, "bonds_to_the_rest_Å": {"F–Si": [1.63]}, "Bader_charges_e": {"the_kicked_F": -0.87, "mean_of_the_atoms_that_hold_it": {"Si": 0.81}}, "the_slab's_gap_on_these_k_points_eV": 1.58}, "frozen_removal_energy": {"about": "The energy to take the kicked atoms far away with every atom frozen, theirs and the slab's, as single points on the r²SCAN structure. The slab and the free atoms are each neutral, and each the lowest that a few starting spins led to. The other methods start from r²SCAN's electronic states, and only rVV10 has long-range dispersion. Nothing relaxes, so it's more than a desorption energy.", "eV": {"r²SCAN": 5.84, "r²SCAN+rVV10": 5.87, "PBEsol": 6.21, "RPBE": 5.62, "HSE06": 5.73}, "the_methods": "agree that it costs energy", "spread_eV": 0.59, "spread_%_of_r²SCAN's": 10.0, "moments_in_r²SCAN_μB": {"free F": 1, "the slab that is left": 1.0}}, "trials_in_r²SCAN": [{"kick_eV": 6.386, "outcome": "F comes clear, but would fall back", "after_fs": 74, "steps_calculated": 51, "highest_rise_Å": 3.01, "kinetic_energy_along_the_normal_eV": 0.54, "binding_that_remains_eV": 0.78, "spare_eV": -0.29, "gained_by_changes_of_spin_state_eV": 0.03, "drift_of_the_total_energy_%_of_the_kick": 0.8}, {"kick_eV": 6.737, "outcome": "F leaves", "after_fs": 70, "steps_calculated": 49, "highest_rise_Å": 3.22, "kinetic_energy_along_the_normal_eV": 0.91, "binding_that_remains_eV": 0.73, "spare_eV": 0.15, "gained_by_changes_of_spin_state_eV": 0.03, "drift_of_the_total_energy_%_of_the_kick": 0.5}, {"kick_eV": 8.47, "outcome": "F leaves", "after_fs": 44, "steps_calculated": 34, "highest_rise_Å": 2.97, "kinetic_energy_along_the_normal_eV": 2.93, "binding_that_remains_eV": 0.73, "spare_eV": 2.16, "gained_by_changes_of_spin_state_eV": 0.03, "drift_of_the_total_energy_%_of_the_kick": 0.5}], "the_slowest_flight_that_left": {"about": "In r²SCAN, after the kick of 6.737 eV. The rise, the kinetic energy and the pull are along the normal, for the centre of mass of the kicked atoms with any ligands that hung on them, less any that have broken away. Their moment is that within the PAW spheres, which hold only part of it.", "columns": ["fs", "rise_Å", "kinetic_energy_eV", "the_cell's_potential_energy_eV", "pull_back_eV_per_Å", "moment_μB"], "rows": [[6.8, 0.53, 5.21, 1.49, 3.69, 0.0], [14.87, 1.06, 3.44, 3.08, 2.89, 0.0], [23.87, 1.54, 2.27, 4.15, 2.03, 0.0], [34.37, 2.0, 1.57, 4.89, 1.14, 0.4], [49.37, 2.55, 1.13, 5.4, 0.5, 0.48], [64.37, 3.03, 0.96, 5.49, 0.21, 0.51]], "hardest_pull_eV_per_Å": 3.76, "at_a_rise_of_Å": 0.45, "as_F_comes_clear": {"angle_from_the_normal_deg": 16, "kinetic_energy_of_its_sideways_motion_eV": 0.08, "kinetic_energy_of_the_slab_eV": 0.28, "largest_move_of_an_atom_of_the_slab_Å": 0.39}}, "least_energy_of_a_particle_that_could_give_the_kick": {"about": "By the kinematics of one elastic head-on collision, from the r²SCAN threshold. They hold only for one direct hit from behind the atom, as by an electron that has crossed a thin foil, and aren't thresholds for a plasma's ions.", "an_ion_eV": {"He": 11.5, "Ne": 6.62, "Ar": 7.57, "Kr": 11.0, "Xe": 15.0}, "an_electron_keV": 54.4}, "tests_of_the_method": {"The frozen removal energy in r²SCAN on a Γ-centred 3×3 mesh": {"eV": 5.84, "difference_eV": 0.0, "difference_%": 0.0}}, "structure": {"about": "In Å, with atoms counted from 0.", "cell": [[10.872, 0.0, 0.0], [0.0, 10.872, 0.0], [0.0, 0.0, 25.0]], "symbols": ["Si", "Si", "Si", "Si", "Si", "Si", "Si", "Si", "Si", "Si", "Si", "Si", "Si", "Si", "Si", "Si", "H", "H", "H", "H", "H", "H", "H", "H", "H", "H", "H", "H", "H", "H", "H", "H", "Si", "Si", "Si", "Si", "Si", "Si", "Si", "Si", "Si", "Si", "Si", "Si", "Si", "Si", "Si", "Si", "Si", "Si", "Si", "Si", "Si", "Si", "Si", "Si", "Si", "Si", "Si", "Si", "Si", "Si", "Si", "Si", "Si", "Si", "Si", "Si", "Si", "Si", "Si", "Si", "O", "H", "H", "H", "H", "H", "O", "H", "O", "H", "F"], "positions": [[5.436, 5.436, 2.928], [8.154, 8.154, 2.928], [5.436, 0.0, 2.928], [8.154, 2.718, 2.928], [0.0, 5.436, 2.928], [2.718, 8.154, 2.928], [0.0, 0.0, 2.928], [2.718, 2.718, 2.928], [9.513, 6.795, 4.287], [1.359, 9.513, 4.287], [9.513, 1.359, 4.287], [1.359, 4.077, 4.287], [4.077, 6.795, 4.287], [6.795, 9.513, 4.287], [4.077, 1.359, 4.287], [6.795, 4.077, 4.287], [4.63, 4.63, 2.006], [6.242, 6.242, 2.006], [7.348, 7.348, 2.006], [8.959, 8.959, 2.006], [4.632, 10.068, 2.0], [6.239, 0.804, 2.0], [7.35, 1.914, 2.0], [8.957, 3.522, 2.0], [0.804, 6.239, 2.0], [10.068, 4.632, 2.0], [3.522, 8.957, 2.0], [1.914, 7.35, 2.0], [0.806, 0.806, 2.006], [10.066, 10.066, 2.006], [1.912, 1.912, 2.006], [3.524, 3.524, 2.006], [8.177, 5.416, 5.643], [0.023, 8.127, 5.641], [8.13, 0.022, 5.642], [10.85, 2.741, 5.643], [2.695, 5.457, 5.645], [5.414, 8.176, 5.643], [2.74, 10.853, 5.643], [5.452, 2.698, 5.645], [1.358, 6.79, 7.083], [4.075, 9.513, 7.078], [1.363, 1.365, 6.924], [4.071, 4.078, 6.931], [6.797, 6.797, 6.921], [9.514, 9.509, 6.914], [6.79, 1.358, 7.076], [9.516, 4.079, 7.08], [0.005, 5.43, 8.489], [2.72, 8.151, 8.476], [0.017, 10.854, 8.227], [2.718, 2.717, 8.261], [5.45, 5.428, 8.242], [8.166, 8.147, 8.24], [5.435, 10.868, 8.479], [8.156, 2.714, 8.468], [4.163, 6.731, 9.719], [6.876, 9.444, 9.718], [4.005, 1.419, 9.738], [6.736, 4.141, 9.73], [9.447, 6.861, 9.732], [1.293, 9.578, 9.73], [9.596, 1.279, 9.689], [1.42, 4.0, 9.76], [3.256, 4.92, 10.92], [5.959, 7.66, 10.944], [2.21, 0.497, 10.951], [4.951, 3.204, 10.944], [7.656, 5.934, 10.943], [10.368, 8.657, 10.941], [8.671, 10.384, 10.932], [0.484, 2.198, 10.963], [5.597, 8.211, 12.474], [5.055, 7.639, 13.032], [2.579, 0.119, 12.346], [5.307, 2.857, 12.35], [8.021, 5.57, 12.344], [10.733, 8.295, 12.342], [8.303, 10.951, 12.455], [7.708, -0.462, 12.989], [0.006, 2.644, 12.485], [-0.673, 2.093, 12.896], [2.914, 5.374, 12.444]], "held_atoms": [0, 1, 2, 3, 4, 5, 6, 7, 8, 9, 10, 11, 12, 13, 14, 15, 16, 17, 18, 19, 20, 21, 22, 23, 24, 25, 26, 27, 28, 29, 30, 31], "kicked_atoms": [82], "direction_of_the_kick": [0, 0, 1], "moves_of_over_0.2_Å_by_the_end_of_the_trial_at_6.737_eV": {"Si 56": [-0.09, -0.08, 0.21], "Si 63": [0.08, 0.08, 0.2], "Si 64": [-0.02, 0.0, 0.39], "H 73": [0.21, -0.04, 0.15], "H 81": [0.14, -0.03, 0.15], "F 82": [0.42, -0.27, 3.22]}}, "run_times": ["r²SCAN relaxation in VASP (83 atoms): 349 s on 32 vCPUs (AMD EPYC).", "single point in VASP (r²SCAN), 7 runs (82 to 83 atoms): 72 to 563 s each on 32 vCPUs (AMD EPYC, Intel Xeon).", "single points of a free atom or molecule in VASP, in several spin states (r²SCAN) (1 atoms): 45 s on 16 vCPUs (AMD EPYC).", "a leg of a r²SCAN trajectory in VASP, 4 runs (83 atoms): 2,493 to 5,100 s each on 32 vCPUs (AMD EPYC, Intel Xeon).", "single points in VASP (r²SCAN, r²SCAN+rVV10, PBEsol, RPBE), 2 runs (82 to 83 atoms): 216 to 318 s each on 32 vCPUs (AMD EPYC).", "single points of a free atom or molecule in VASP, in several spin states (r²SCAN, r²SCAN+rVV10, PBEsol, RPBE) (1 atoms): 59 s on 16 vCPUs (AMD EPYC).", "r²SCAN single point in VASP, with Bader's charges by critic2 (83 atoms): 125 s on 32 vCPUs (AMD EPYC).", "single points in VASP (r²SCAN, HSE06), 2 runs (82 to 83 atoms): 763 to 1,244 s each on 32 vCPUs (AMD EPYC).", "single points of a free atom or molecule in VASP, in several spin states (r²SCAN, HSE06) (1 atoms): 47 s on 16 vCPUs (AMD EPYC)."]}